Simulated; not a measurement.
{"fragment": "Al(CH3CH(CH2)CH3)2Cp", "formula": "AlC13H23", "abbreviations": {"CH3CH(CH2)CH3": "isobutyl, C4H9", "Cp": "cyclopentadienyl, C5H5"}, "face": "η₂-CuAl(001)", "about": "Part of a network of reactions for the thermal atomic layer deposition of CuAl on itself. The slab was cut from the crystal at rev-vdW-DF2's lattice (a = 12.064, b = 4.085, c = 6.914 Å), and is 11.3 Å thick, with its lowest 70% of atoms held and Al and Cu outermost. That cell is monoclinic, with β = 124.9°. In rev-vdW-DF2 it had the lowest surface energy of 43 endings of 6 low-index faces that aren't polar, each in its smallest cell, at chemical potentials midway between those of the film's equilibria with its two neighbouring solids. In rev-vdW-DF2's tests of this slab with Cl, CO and an adatom, a finer k-mesh than the energies' moved an energy of adsorption by up to 0.02 eV (1.6%), a wider cell (where the site was the same) by 0.01 eV (1.1%), and more held layers by 0.05 eV (3.6%), where the percentages are of those energies' mean size. The film is taken to be this form of the crystal, though it may grow in another, or be amorphous.", "method": "Plane-wave PAW DFT. rev-vdW-DF2 made the structures and vibrations, from starts that learned potentials proposed, and r²SCAN+rVV10, optB88-vdW and RPBE are single points on those structures. optB88-vdW is close kin to rev-vdW-DF2, so their agreement shows little, and RPBE has no dispersion, so it binds large fragments too weakly. A star marks what is adsorbed. Each fragment is alone in its cell on a clean face, where a film that grows is crowded and rough. Energies are electronic, with no zero-point energy unless they say so. The slab is Al72Cu66, with its lowest 96 atoms held, in a cell of 1.48 nm² by 30 Å, with a dipole correction. Its k-mesh is 2×2 shifted for structures and 3×3 shifted for energies, which are extrapolated from a Gaussian smearing of 0.2 eV. Each energy had a search for lower electronic states. rev-vdW-DF2's also tested for a magnet, and the other methods have spin only where it found one. Free molecules and solids were relaxed in rev-vdW-DF2 too, in cells and meshes of their own, and each method has one cutoff for them and the slab. Atoms count as bonded within 1.22 times the sum of their covalent radii plus 0.1 Å, and hollows of different stacking aren't told apart. Wavenumbers are with the slab held still, so by the reduced mass the stretch of a bond to one of its atoms is too low, by up to about half where that atom is much the lighter.", "search": "The learned potential PET-MAD relaxed 112 starts, which were made by docking it at random sites. It then tried 96 changes to the lowest. Another learned potential relaxed 144 more starts. DFT relaxed 5 of the proposed structures. Its state came from none of those searches' starts, but from a second search or a saddle's descent.", "known_errors": ["Against 9 binding energies of H, O and small molecules on Ru, Rh and Ir, derived from measurements, the mean absolute error was 0.33 eV (29% of the mean size) in rev-vdW-DF2, 0.49 (43%) in r²SCAN+rVV10, 0.33 (29%) in optB88-vdW and 0.29 (25%) in RPBE. In rev-vdW-DF2, all of them were too strong. RPBE's error is mostly that of NH₃ and two alkanes, which it binds too weakly or not at all. In rev-vdW-DF2, 7 differences between them of over 0.2 eV (0.61 on average) were 25% off, and 100% had the right sign. So rev-vdW-DF2 missed our pass mark (0.2 eV and 25%, with differences under 50% off and 85% right in sign). Trends between faces are barely tested. No measured case had a halogen, a precursor or a large ligand, or was on Mo or a compound.", "In all 26 whole reactions that were checked against tabulated enthalpies (of metal halides, carbonyls and RuO₄), all four methods put the way from the gaseous precursor to the film too far uphill, by a mean 1.6 to 1.9 eV a molecule (47% to 57% of the mean size). Their spread doesn't show this error, and how it's shared among the steps is unknown.", "A random 75 early fragments were searched again, about three times as hard and from another seed. In rev-vdW-DF2 that found a state over 0.1 eV lower (3% of a mean formation energy) in 6 of them, by at most 0.8 eV. The larger ones among them had had about 50 to 65 starts on PET-MAD, where later ones have 112."], "first_starts_that_became_something_else_on_PET-MAD": {"Al(CH3CH(CH2)CH3)(Cp)* + CH3CH(CH2)CH3*": 4, "Al(Cp)* + 2 CH3CH(CH2)CH3*": 1, "Al(CH3CH(CH3)CH2CHCHCHCHCH)(CH3CH(CH2)CH3)*": 1, "Al(cyclo[CH(CH2CH(CH3)2)CHCHCHCH])(CH3CH(CH2)CH3)*": 1}, "adsorption_energy_eV": {"reaction": "Al(CH3CH(CH2)CH3)2Cp(g) → Al(CH3CH(CH2)CH3)2(Cp)*", "rev-vdW-DF2": -1.76, "r²SCAN+rVV10": -1.81, "optB88-vdW": -1.94, "RPBE": 0.46, "range": "2.40 eV, 161% of their mean size (0.18 eV without RPBE)", "signs": "differ, but only by RPBE's"}, "formation_energy_eV": {"reaction": "Al(solid) + 13 CH4(g) → Al(CH3CH(CH2)CH3)2(Cp)* + 14.5 H2(g)", "rev-vdW-DF2": 9.14, "r²SCAN+rVV10": 10.45, "optB88-vdW": 8.72, "RPBE": 13.31, "range": "4.59 eV, 44% of their mean size (1.73 eV without RPBE)", "signs": "agree"}, "desorption": {"about": "Whole, by detailed balance with an ideal gas, assuming that every collision sticks with no barrier, on 15 sites a nm². It may react sooner. The adsorbate's atoms vibrate harmonically on a rigid slab, with imaginary modes and those under 50 cm⁻¹ raised to that, which understates the entropy of what is loosely bound.", "°C": [200, 300, 400], "rev-vdW-DF2_zero_point_change_on_adsorbing_eV": -0.07, "free_energy_of_adsorption_at_10_Pa_eV": {"rev-vdW-DF2": [-0.19, 0.15, 0.49], "r²SCAN+rVV10": [-0.24, 0.1, 0.44], "optB88-vdW": [-0.37, -0.03, 0.31]}, "log10_rate_constant_per_s": {"rev-vdW-DF2": [1.8, 5.1, 7.3], "r²SCAN+rVV10": [1.2, 4.6, 6.9], "optB88-vdW": [-0.2, 3.5, 6.0], "range": [2.0, 1.6, 1.3]}, "unbound_at_this_structure_or_too_weakly_bound_for_a_rate_in": ["RPBE"]}, "in_rev-vdW-DF2": {"bonded": "Al to 1 Al and 1 Cu; C to 1 Al (×5)", "bonds_to_the_slab_Å": {"Al1–Cu(s)": [2.49], "Al1–Al(s)": [2.8], "C15–Al(s)": [2.31], "C28–Al(s)": [2.48], "C30–Al(s)": [2.51], "C32–Al(s)": [2.1], "C36–Al(s)": [2.07]}, "own_bonds_Å": {"Al1–C2": 2.01, "C2–C5": 1.53, "C5–C7": 1.53, "C5–C11": 1.53, "Al1–C15": 2.15, "C15–C18": 1.55, "C18–C20": 1.53, "C18–C24": 1.53, "C28–C30": 1.38, "C30–C32": 1.48, "Al1–C34": 2.02, "C32–C34": 1.57, "C28–C36": 1.49, "C34–C36": 1.56}, "bader_charge_e": -1.55, "bader_charges_e": {"Al1": 2.12, "C2": -0.66, "C5": 0.08, "C7": 0.01, "C11": 0.02, "C15": -0.84, "C18": 0.07, "C20": 0.02, "C24": 0.02, "C28": -0.21, "C30": -0.19, "C32": -0.54, "C34": -0.58, "C36": -0.54}, "work_function_eV": {"clean": 4.1, "with_it": 3.84}, "d_band_centre_of_the_bonded_atoms_when_clean_eV": -3.42, "largest_move_of_a_slab_atom_Å": 0.39, "wavenumbers_cm-1": "41 57 58 70 78 82 88 100 112 129 138 178 205 212 222 235 242 246 252 277 286 305 325 351 369 374 400 406 424 476 525 560 566 597 631 689 749 757 803 809 815 865 884 893 899 918 925 930 937 940 961 973 978 983 1002 1032 1051 1056 1069 1138 1141 1142 1159 1160 1168 1189 1205 1222 1285 1291 1299 1299 1302 1338 1341 1357 1364 1378 1385 1421 1427 1429 1434 1440 1444 1447 1452 1456 2760 2776 2785 2822 2845 2893 2898 2902 2907 2910 2930 2941 2945 2956 2968 2970 2983 2984 2985 2992 3013 3056 3075", "poses_and_their_eV_above_it_on_the_structures_mesh": [["Al to 1 Al and 1 Cu; C to 1 Al (×5)", 0.0], ["Al to 1 Al and 1 Cu; C to 1 Al", 0.07], ["Al to 2 Al and 1 Cu; C to 1 Al (×4)", 0.09], ["Al to 1 Al and 1 Cu; C to 1 Al (×2)", 0.1], ["Al to 1 Al and 1 Cu; C to 1 Al (×2)", 0.21]], "structure_Å": "Al1 0.00 0.00 2.10; C2 0.24 1.71 3.11; H3 -0.75 2.19 3.03; H4 0.30 1.39 4.18; C5 1.32 2.78 2.87; H6 1.37 2.99 1.78; C7 2.71 2.29 3.28; H8 3.48 3.06 3.10; H9 3.02 1.39 2.72; H10 2.73 2.04 4.35; C11 0.99 4.11 3.55; H12 0.94 3.98 4.64; H13 0.01 4.49 3.21; H14 1.75 4.88 3.34; C15 1.67 -1.31 2.41; H16 2.06 -0.56 3.13; H17 2.61 -1.41 1.79; C18 1.45 -2.65 3.15; H19 0.79 -3.29 2.52; C20 2.76 -3.41 3.34; H21 2.60 -4.38 3.84; H22 3.46 -2.82 3.96; H23 3.25 -3.61 2.38; C24 0.75 -2.44 4.49; H25 0.57 -3.40 5.00; H26 -0.22 -1.93 4.38; H27 1.38 -1.82 5.16; C28 -3.82 -1.94 2.23; H29 -4.50 -2.79 2.37; C30 -4.21 -0.62 2.26; H31 -5.24 -0.28 2.40; C32 -3.03 0.29 2.22; H33 -3.15 1.14 2.91; C34 -1.85 -0.66 2.61; H35 -1.82 -0.65 3.73; C36 -2.34 -2.07 2.18; H37 -1.97 -2.89 2.82; Al(s) 1.27 -1.55 0.15; Cu(s) -0.69 -0.15 -0.29; Al(s) -4.93 -1.55 0.05; Al(s) -2.80 1.18 0.34; Al(s) -1.58 -2.47 0.29"}, "notes_on_the_results": {"doubts": ["It has a ring that lies on the slab, and holds its Al by only one carbon, so it's well on the way to splitting."]}, "run_times": ["a search for a fragment's poses with the learned potential PET-MAD (175 atoms): 2,732 s on 16 vCPUs (Intel Xeon).", "relaxations with a learned potential, and not DFT (175 atoms): 46 s on one shared H100.", "rev-vdW-DF2 relaxation of a slab, 6 runs (138 to 175 atoms): 83 to 1,065 s each on 16 vCPUs (AMD EPYC, Intel Xeon).", "rev-vdW-DF2 single point on a slab, with a search for lower electronic states, 3 runs (138 to 175 atoms): 58 to 1,556 s each on 16 vCPUs (AMD EPYC, Intel Xeon).", "r²SCAN+rVV10 single point on a slab, with a search for lower electronic states, 2 runs (138 to 175 atoms): 311 to 312 s each on 16 vCPUs (AMD EPYC).", "optB88-vdW single point on a slab, with a search for lower electronic states, 2 runs (138 to 175 atoms): 182 to 238 s each on 16 vCPUs (AMD EPYC, Intel Xeon).", "RPBE single point on a slab, with a search for lower electronic states, 2 runs (138 to 175 atoms): 166 to 186 s each on 16 vCPUs (Intel Xeon).", "a run of the DFT code that needed more memory (175 atoms): 725 s on 16 vCPUs (AMD EPYC).", "rev-vdW-DF2 single point on a slab, with a search for lower electronic states (175 atoms): 374 s on 32 vCPUs (AMD EPYC).", "rev-vdW-DF2 force constants of an adsorbate by finite differences in the DFT code, 7 runs (175 atoms): 977 to 1,869 s each on 16 vCPUs (AMD EPYC, Intel Xeon)."]}